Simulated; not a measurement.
{"formula": "EuMnSbF", "space_group": "P4/nmm", "property": "dielectric response", "method": {"name": "PBEsol+U (U = 8.8 eV on Eu and 3.9 eV on Mn) perturbation theory, at 0 K, in its magnetic order and averaged over that order's domains", "program": "dft", "known_error": "In our tests of PBEsol on magnetic insulators, nearly all with a U, the electronic permittivity was typically 17% above the measured one (17 crystals, whose mean errors ran from 5 to 40%), and the static one typically 15% off, mostly too high, and at worst by about 43% (19, many measured at room temperature)."}, "notes": ["The indices and the reflectance, at normal incidence, hold well below the gap and above the vibrations, and the polarisability is by Clausius and Mossotti's relation. A single permittivity is a mean over directions, and the single index and the reflectance follow from the mean electronic permittivity. The principal indices are listed lowest first, and the birefringence is their spread.", "Tensors have x along a and y in the plane of a and b, and a Born tensor is that of the atom at its site's listed position, with a row for each direction of the field.", "The listed frequencies are harmonic, at Γ and transverse, with each degenerate set given once. Stability away from Γ wasn't calculated.", "The remaining notes are on the crystal's structure and ground state.", "r²SCAN can make the volume of a compound of divalent Eu 5% too small.", "r²SCAN puts europium's filled 4f states too high, so the real gap may be much wider than r²SCAN's.", "With spin–orbit coupling a gap in r²SCAN is usually too narrow, so it needn't be nearer the real one than the gap without.", "r²SCAN can choose the wrong magnetic order, or give one to a crystal that really has none."], "caution": "Some of these results are doubtful; see the notes after them.", "structure": {"origin_choice": 2, "cell": {"a": 4.276, "c": 9.355}, "sites": [["Eu", "2c", 0.25, 0.25, 0.3578], ["Mn", "2a", 0.75, 0.25, 0], ["Sb", "2c", 0.25, 0.25, 0.818], ["F", "2b", 0.75, 0.25, 0.5]], "relaxed_in": "r²SCAN", "starting_structure": "a measured one from the Crystallography Open Database"}, "values": {"static_permittivity": 16.4, "electronic_permittivity": 8.38, "ionic_permittivity": 8.02, "refractive_index": 2.9, "principal_refractive_indices": [2.487, 3.079, 3.079], "birefringence": 0.592, "reflectance_below_the_gap": 0.237, "electronic_polarisability_Å3_per_formula_unit": 14.9, "static_permittivity_tensor": [[15.9, 0, 0], [0, 15.9, 0], [0, 0, 17.4]], "electronic_permittivity_tensor": [[9.48, 0, 0], [0, 9.48, 0], [0, 0, 6.18]], "born_charges_e": [{"site": "Eu", "mean": 3.13, "tensor": [[2.84, 0, 0], [0, 2.84, 0], [0, 0, 3.71]]}, {"site": "Mn", "mean": 1.06, "tensor": [[1.37, 0, 0], [0, 1.37, 0], [0, 0, 0.44]]}, {"site": "Sb", "mean": -2.2, "tensor": [[-2.6, 0, 0], [0, -2.6, 0], [0, 0, -1.38]]}, {"site": "F", "mean": -1.99, "tensor": [[-1.61, 0, 0], [0, -1.61, 0], [0, 0, -2.77]]}], "infrared_active_frequencies_cm-1": [64, 68, 168, 199, 206, 250], "permittivity_that_each_adds": [1.43, 2.08, 1.31, 1.55, 0.84, 0.81], "other_optical_frequencies_cm-1": [74, 98, 105, 135, 153, 192, 210, 247], "highest_polar_longitudinal_frequency_cm-1": 317}, "ground_state": {"method": "r²SCAN", "program": "dft", "energy_above_hull_meV_per_atom": 0, "magnetic_order": "antiferromagnetic", "kind_of_order_is_decided_in_this_method": false}, "notes_on_the_results": {"notes": ["In r²SCAN the gap is under 0.3 eV, so the crystal was relaxed again in PBEsol+U, with a U of 8.8 eV on Eu and 3.9 eV on Mn. These results are for that crystal, and the structure that is given is the one from which it began. The new cell is 2.5% larger, and its gap on the k-mesh is 0.94 eV.", "The k-mesh may be coarse for the vibrations. It wasn't refined further, since a small error in their forces would change the static permittivity by under 4%.", "The least direct gap is only 1.03 eV in PBEsol+U, whose gaps are usually too narrow, so the electronic permittivity and the figures that grow with it may be too large. In our tests r²SCAN's ε∞ was 7% above measurement in GaAs, but 29% in Cu₂O, whose band edge has d states.", "Of the 8.02 that the ions add to the mean permittivity, 2.08 comes from the vibration at 68 cm⁻¹ (kinetic energy 52% Eu, 36% Sb and 12% Mn), 1.55 from that at 199 cm⁻¹ (91% F) and 1.43 from that at 64 cm⁻¹ (47% Eu, 28% Sb and 21% Mn). The polar vibrations' mean frequency, weighted by what each adds and taken over inverse squares, is 94 cm⁻¹.", "The lowest optical vibration's kinetic energy is 47% Eu, 28% Sb and 21% Mn, and the highest one's 69% F, 14% Mn and 13% Sb.", "Spin–orbit coupling closes the gap in r²SCAN, so these values, which leave it out, may be far off.", "With so narrow a gap the electronic permittivity can be far off.", "The structure's symmetry forbids piezoelectricity.", "The remaining notes are on the crystal's structure and ground state.", "The magnetic order is undecided, since the lowest states are too close to rank with confidence.", "In its magnetic order, a distortion strains the crystal by up to 0.2%, which is averaged out in the structure that is given."]}, "run_times": {"this_property": ["r²SCAN+U single point, 6 runs (8 atoms, spin-polarised): from 12 s (36 k-points, light settings) to 50 s (256 k-points) on 4 vCPUs (AMD EPYC), summing to 2.5 min.", "r²SCAN+U search for the lowest filling of the orbitals, 2 runs (8 atoms, 18 k-points, spin-polarised, light settings): 25 to 35 s each on 4 vCPUs (AMD EPYC).", "r²SCAN+U relaxation (8 atoms, 100 k-points, spin-polarised, 6 steps): 21 s on 16 vCPUs (AMD EPYC).", "PBEsol+U single point, 2 runs (8 atoms, spin-polarised): 13 s (60 k-points) and 31 s (216 k-points) on 4 vCPUs (AMD EPYC).", "PBEsol+U relaxation (8 atoms, 100 k-points, spin-polarised, 6 steps): 36 s on 4 vCPUs (AMD EPYC).", "PBEsol+U single point with band energies (8 atoms, 216 k-points, bands at 152 k-points, spin-polarised): 24 s on 16 vCPUs (AMD EPYC).", "PBEsol+U single point with band energies (8 atoms, 216 k-points, bands at 15 k-points, spin-polarised): 31 s on 4 vCPUs (AMD EPYC).", "PBEsol+U DFPT Γ-point phonons, permittivity and Born charges with their ground state (8 atoms, 144 k-points, 500-point k-mesh for the density and further k-points of its own for the field's response, spin-polarised): 3.9 min on 16 vCPUs (AMD EPYC).", "Together these used 96 vCPU-minutes."]}}